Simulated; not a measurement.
{"formula": "TiVSe3", "space_group": "R-3", "property": "band gap", "method": {"name": "HSE06, without phonons or spin–orbit coupling", "program": "dft", "known_error": "In our tests on 44 magnetic insulators of 3d metals, HSE06 missed the measured gap, mostly an edge of absorption, by 0.7 eV on average, and was usually too wide."}, "notes": ["Whether the gap is direct is judged in the zone of the magnetic cell, which is twice as large as the crystal's primitive cell and folds its bands.", "HSE06 can open a false gap in a magnetic chalcogenide, pnictide or intermetallic compound of V, Cr, Fe, Co or Ni that is really a metal, or make a real gap far too wide: in one of our tests three times the measured one.", "The remaining notes are on the crystal's structure and ground state.", "r²SCAN can choose the wrong magnetic order, or give one to a crystal that really has none."], "caution": "The crystal's structure or ground state is in some doubt; see the notes after the results.", "structure": {"cell": {"a": 6.389, "c": 17.527}, "sites": [["Ti", "6c", 0, 0, 0.1685], ["V", "6c", 0, 0, 0.3366], ["Se", "18f", -0.0042, 0.3262, 0.2495]], "relaxed_in": "r²SCAN", "starting_structure": "a calculated one from the Alexandria database"}, "values": {"band_gap_eV": 0.89, "gap_type": "indirect", "least_direct_gap_eV": 1.02}, "ground_state": {"method": "r²SCAN", "program": "dft", "energy_above_hull_meV_per_atom": 44, "band_gap_eV": 0.27, "magnetic_order": "antiferromagnetic"}, "notes_on_the_results": {"notes": ["The remaining notes are on the crystal's structure and ground state.", "Calculated moments can open a gap as narrow as this crystal's in one that is really a metal, as r²SCAN's do in TaSe₂, though a real gap may also be wider."]}, "run_times": {"this_property": ["HSE06 single point with band energies (20 atoms, 25 k-points, bands at 4 k-points, spin-polarised): 76 s on 16 vCPUs (AMD EPYC).", "PBEsol+U single point (20 atoms, 16 k-points, spin-polarised): 11 s on 4 vCPUs (AMD EPYC).", "HSE06 single point (20 atoms, 25 k-points, spin-polarised): 40 s on 16 vCPUs (AMD EPYC).", "Together these used 32 vCPU-minutes."]}}